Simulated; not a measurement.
{"material": "amorphous SiO₂/largely crystalline HfO₂ with an oxide layer of 50% Ca and 50% Pr", "family": "dipole layers between amorphous silica and largely crystalline hafnia", "design": {"dopant": "Pr", "codopant": "Ca", "share": 50}, "added_cations_1e14_per_cm2": {"Ca": 3.63, "Pr": 3.63}, "method": "Learned potentials made this structure. NEP89 quenched the two films, and PET-MAD relaxed them, and then, with every mass set to 25 u, melted the middle of the stack at 5000 K, held it at 3200 K for 4.5 ps, cooled it to 1400 K in 9 ps and then to 100 K, and relaxed it. r²SCAN in our DFT code at 500 eV (PAW, Γ point, dipole correction) then relaxed it for up to 12 steps, towards 0.12 eV/Å. Atoms tagged 0 stayed where the potentials put them, and those tagged 2 moved as one body. The undoped stacks' and crystalline oxides' values were calculated beforehand in our DFT code, with the same PAW files. A threshold shift is the vacuum step of a blank, which is the same stack with a layer of HfO₂, less this stack's. The learned potential is poor for open 4f shells, so it melted La in place of Pr, and only the DFT relaxation tells the two apart. There Pr is trivalent, with its 4f electrons held in the core, so their levels are left out of the gap.", "check_against_measurements": "This method missed its check: for six elements, differences between mean shifts were 0.32 V off, where 0.25 was allowed and predicting no change gives 0.44. That supports a large change's direction, and not its size. The other quantities are unchecked. No measured shift was compared for Ca. No measured shift was compared for Pr.", "limits": "There is no silicon channel, gate metal or fixed charge, and the layer was put at the interface by hand. The potentials have no explicit long-range electrostatics. PET-MAD's energies favour large dipoles more than r²SCAN's do, so it probably exaggerates differences between layers. The slab's free faces can set its gap. The melt's height is fixed by an assumed volume for each oxide, which the added thickness mostly repeats.", "note": "This is one small glass. Its step scatters from glass to glass by 0.6 to 1.2 V, depending on the layer, so only the mean of many is a prediction. A state's shares are as our DFT code divides it among the atoms, and another division would give other shares.", "caution": "Some of these results are doubtful; see the notes after them.", "zero_of_the_shifts": "The blank only adds HfO₂ to HfO₂, which should shift nothing, yet its vacuum step lies 0.26 ± 0.05 V from that of the stack with no layer, for an unknown cause. So the zero of these shifts is unsure by about that much, and those from the blank were mostly more negative than the measured ones.", "threshold_shift_of_all_cells_V": {"mean": -0.807, "standard_error": 0.086, "cells": 125, "mean_from_the_stack_with_no_layer": -0.549}, "r2SCAN": {"vacuum_step_hafnia_less_silica_eV": -0.717, "slab_gap_eV": 4.234, "highest_filled_state_shares": {"O": 0.94, "Si": 0.0, "Hf": 0.03, "Ca": 0.0, "Pr": 0.03}, "lowest_empty_state_shares": {"O": 0.52, "Si": 0.1, "Hf": 0.32, "Ca": 0.03, "Pr": 0.03}, "threshold_shift_V": -0.867, "largest_force_left_eV_per_angstrom": 0.324, "dopants": {"Ca": {"effective_coordination_number": 4.79, "oxygen_bond_angstrom": 2.329, "share_of_its_oxygens_on_Si": 0.47, "share_of_its_oxygens_on_Hf": 0.53}, "Pr": {"effective_coordination_number": 6.03, "oxygen_bond_angstrom": 2.459, "share_of_its_oxygens_on_Si": 0.52, "share_of_its_oxygens_on_Hf": 0.57}}, "Si_O_Si_bridges": 43, "oxygens_on_one_Si": 11, "O_O_bonds": 0}, "structure_from_the_learned_potentials": {"cell_angstrom": [10.5, 10.5, 29.0], "elements": "O O Si O O O O Si O O O Si O O O Si O Si Si O O O O O O O Si O Si Si O O O Si O O Si O Si O Si O O O O Si O O Si O Si O O O O Si O O Si O O Si Si O O Si Si O Si Si O O O Hf O Hf O Hf Hf Hf Hf Hf O O O O O Hf O O O O O O O Hf O Hf O Hf O Hf O O Hf O Hf O Hf O O O Hf O O O O Hf O O O O O Hf O Hf Hf O O O Hf O Hf O O O O Hf O Hf O O O O O Ca Pr Ca O Pr O Pr O O Ca O O O O Pr Ca O", "tags": "011101100111100111110100110110010101000001100110000011000111101100001101111222121222221211121211222122211122121111222122121211211211111122222121111111111111111111", "positions_angstrom": [[8.967, 6.445, 8.293], [1.685, 5.263, 17.588], [1.548, 6.254, 16.225], [5.154, 6.647, 9.888], [9.405, 0.626, 8.179], [5.436, 9.337, 14.613], [9.339, 5.056, 10.471], [9.169, 3.607, 6.424], [5.308, 5.463, 5.466], [3.886, 3.244, 16.362], [7.498, 0.148, 15.462], [7.046, 9.235, 14.755], [2.789, 9.287, 12.45], [7.286, 8.563, 8.057], [1.901, 3.538, 7.706], [10.093, 3.81, 11.186], [7.377, 1.324, 12.706], [1.963, 4.256, 9.161], [9.694, 10.375, 9.642], [3.138, 9.428, 9.945], [4.008, 9.13, 7.546], [3.492, 4.829, 9.319], [6.119, 5.39, 7.898], [0.86, 5.498, 8.967], [5.302, 8.602, 11.436], [6.567, 5.426, 14.706], [3.455, 10.267, 8.542], [8.818, 5.801, 13.572], [3.994, 9.53, 11.404], [6.698, 5.622, 6.346], [3.082, 10.198, 5.384], [8.515, 10.421, 10.798], [2.336, 0.606, 7.718], [8.486, 0.094, 12.461], [7.866, 4.524, 5.999], [0.092, 4.143, 12.701], [9.377, 0.523, 6.552], [7.292, 7.122, 5.991], [1.704, 3.716, 6.104], [3.676, 7.601, 5.25], [1.979, 0.696, 6.123], [0.6, 0.109, 10.354], [7.621, 8.066, 15.748], [3.804, 6.419, 7.43], [4.608, 0.813, 9.064], [7.381, 2.589, 11.695], [6.163, 2.411, 10.621], [8.884, 2.026, 6.1], [8.414, 7.812, 8.968], [9.402, 3.874, 8.01], [4.685, 5.792, 8.621], [0.396, 0.261, 5.975], [0.988, 3.443, 10.347], [3.007, 6.754, 15.736], [2.661, 4.949, 5.541], [9.754, 5.168, 8.914], [0.123, 4.007, 5.742], [0.628, 6.81, 12.535], [7.214, 5.393, 13.251], [8.938, 2.667, 11.11], [7.619, 7.559, 10.351], [7.172, 8.71, 6.423], [10.492, 5.674, 13.408], [3.357, 2.542, 10.638], [8.358, 9.813, 6.054], [4.127, 9.036, 5.929], [3.829, 6.07, 5.848], [2.122, 2.226, 5.547], [6.15, 7.309, 10.978], [4.685, 1.694, 10.452], [5.762, 9.239, 5.757], [9.729, 8.724, 9.277], [2.841, 1.946, 13.997], [7.385, 3.12, 18.248], [0.523, 2.93, 16.274], [3.852, 9.41, 22.215], [0.351, 5.528, 23.695], [2.1, 1.573, 23.318], [2.258, 1.746, 15.896], [7.348, 4.166, 22.225], [5.587, 5.927, 19.54], [2.101, 6.825, 23.323], [9.091, 5.576, 21.743], [7.353, 7.974, 23.749], [9.088, 0.325, 21.732], [0.35, 7.971, 23.745], [3.895, 9.691, 20.071], [0.35, 4.162, 22.22], [7.378, 9.643, 20.084], [3.664, 0.317, 16.279], [7.376, 1.691, 19.799], [5.603, 8.295, 21.934], [5.626, 4.477, 18.131], [2.099, 5.575, 21.739], [0.449, 7.009, 19.64], [0.197, 8.565, 18.332], [7.348, 2.721, 23.747], [7.35, 9.412, 22.215], [9.097, 3.049, 21.931], [9.037, 5.838, 19.648], [9.1, 8.295, 21.931], [0.349, 9.411, 22.216], [7.345, 0.279, 23.689], [0.392, 4.438, 20.003], [7.318, 8.444, 18.335], [0.257, 9.682, 20.132], [9.096, 1.575, 23.317], [5.599, 3.049, 21.933], [2.147, 0.524, 19.629], [5.602, 5.578, 21.741], [3.918, 1.642, 19.84], [7.413, 3.016, 16.245], [0.286, 3.153, 18.281], [9.07, 9.754, 18.059], [3.852, 0.276, 23.688], [2.102, 3.046, 21.928], [0.351, 2.719, 23.74], [9.111, 0.591, 19.639], [5.598, 0.326, 21.729], [3.851, 7.97, 23.745], [9.078, 4.549, 18.046], [2.101, 8.296, 21.931], [5.862, 7.057, 17.794], [5.602, 6.825, 23.328], [5.859, 9.794, 18.006], [4.041, 3.064, 18.397], [5.598, 1.572, 23.318], [0.697, 7.554, 16.642], [3.697, 4.398, 19.974], [0.342, 0.278, 23.688], [5.642, 0.482, 19.617], [9.156, 1.96, 18.012], [2.08, 5.808, 19.642], [7.298, 7.017, 19.897], [7.4, 4.469, 20.033], [0.375, 1.684, 19.778], [7.347, 5.529, 23.705], [9.099, 6.826, 23.327], [3.847, 2.718, 23.747], [3.85, 4.162, 22.222], [2.097, 0.323, 21.735], [0.526, 5.604, 14.992], [3.85, 5.528, 23.697], [3.721, 6.88, 19.378], [0.975, 0.31, 15.465], [4.827, 5.396, 16.104], [1.814, 1.451, 12.148], [3.11, 9.172, 14.778], [4.521, 0.546, 11.641], [8.51, 5.953, 16.087], [5.656, 1.905, 18.012], [5.557, 1.421, 15.574], [8.962, 7.171, 18.049], [9.895, 0.6, 13.047], [1.088, 8.387, 11.07], [2.164, 2.169, 18.127], [1.894, 9.642, 18.182], [7.857, 9.303, 13.261], [6.426, 6.395, 12.269], [9.451, 1.352, 15.487], [3.951, 8.658, 17.948], [7.174, 3.932, 12.56]]}, "structure_after_r2SCAN": {"cell_angstrom": [10.5, 10.5, 29.0], "elements": "O O Si O O O O Si O O O Si O O O Si O Si Si O O O O O O O Si O Si Si O O O Si O O Si O Si O Si O O O O Si O O Si O Si O O O O Si O O Si O O Si Si O O Si Si O Si Si O O O Hf O Hf O Hf Hf Hf Hf Hf O O O O O Hf O O O O O O O Hf O Hf O Hf O Hf O O Hf O Hf O Hf O O O Hf O O O O Hf O O O O O Hf O Hf Hf O O O Hf O Hf O O O O Hf O Hf O O O O O Ca Pr Ca O Pr O Pr O O Ca O O O O Pr Ca O", "tags": "011101100111100111110100110110010101000001100110000011000111101100001101111222121222221211121211222122211122121111222122121211211211111122222121111111111111111111", "positions_angstrom": [[8.967, 6.445, 8.293], [1.53, 5.513, 17.148], [1.429, 6.511, 15.812], [5.112, 6.833, 9.777], [9.405, 0.626, 8.179], [5.169, 9.371, 14.372], [9.196, 5.072, 10.428], [9.169, 3.607, 6.424], [5.308, 5.463, 5.466], [3.774, 3.734, 15.897], [7.196, 0.434, 15.038], [6.765, 9.455, 14.503], [2.649, 9.379, 12.363], [7.286, 8.563, 8.057], [1.901, 3.538, 7.706], [9.838, 3.734, 11.071], [6.946, 1.384, 12.386], [2.031, 4.057, 9.253], [9.636, 10.368, 9.618], [3.069, 9.446, 9.897], [4.008, 9.13, 7.546], [3.513, 4.888, 9.341], [6.119, 5.39, 7.898], [0.86, 5.498, 8.967], [5.253, 8.86, 11.318], [6.672, 5.684, 14.576], [3.455, 10.267, 8.542], [8.769, 5.957, 13.198], [3.868, 9.695, 11.361], [6.698, 5.622, 6.346], [3.082, 10.198, 5.384], [8.354, 10.472, 10.634], [2.336, 0.606, 7.718], [8.154, 0.222, 12.252], [7.866, 4.524, 5.999], [-0.161, 4.022, 12.608], [9.377, 0.523, 6.552], [7.292, 7.122, 5.991], [1.704, 3.716, 6.104], [3.676, 7.601, 5.25], [1.979, 0.696, 6.123], [0.507, 0.064, 10.4], [7.466, 8.432, 15.588], [3.804, 6.419, 7.43], [4.608, 0.813, 9.064], [7.044, 2.746, 11.514], [5.748, 2.734, 10.517], [8.884, 2.026, 6.1], [8.414, 7.812, 8.968], [9.402, 3.874, 8.01], [4.685, 5.792, 8.621], [0.396, 0.261, 5.975], [0.704, 3.333, 10.281], [2.865, 7.129, 15.446], [2.661, 4.949, 5.541], [9.754, 5.168, 8.914], [0.123, 4.007, 5.742], [0.663, 6.622, 12.101], [7.147, 5.546, 13.066], [8.572, 2.719, 10.912], [7.588, 7.642, 10.352], [7.172, 8.71, 6.423], [10.419, 5.636, 13.054], [2.97, 2.691, 10.091], [8.358, 9.813, 6.054], [4.127, 9.036, 5.929], [3.829, 6.07, 5.848], [2.122, 2.226, 5.547], [6.064, 7.501, 10.892], [4.362, 1.896, 10.264], [5.762, 9.239, 5.757], [9.726, 8.727, 9.246], [2.971, 2.524, 13.563], [7.277, 3.42, 17.728], [0.357, 3.114, 15.815], [3.752, 9.708, 21.707], [0.251, 5.827, 23.187], [1.999, 1.872, 22.81], [2.226, 2.241, 15.354], [7.248, 4.464, 21.717], [5.47, 6.214, 19.077], [2.001, 7.124, 22.815], [8.99, 5.875, 21.235], [7.252, 8.272, 23.242], [8.988, 0.624, 21.224], [0.25, 8.27, 23.238], [3.751, 10.003, 19.562], [0.25, 4.461, 21.712], [7.336, 9.96, 19.55], [3.576, 0.844, 15.832], [7.255, 2.009, 19.291], [5.503, 8.594, 21.426], [5.566, 4.799, 17.634], [1.999, 5.874, 21.232], [0.394, 7.321, 19.149], [0.093, 8.884, 17.864], [7.248, 3.019, 23.24], [7.25, 9.71, 21.707], [8.997, 3.348, 21.423], [8.913, 6.143, 19.171], [8.999, 8.594, 21.423], [0.249, 9.709, 21.708], [7.245, 0.577, 23.181], [0.256, 4.743, 19.516], [7.151, 8.739, 17.806], [0.155, 9.979, 19.61], [8.996, 1.874, 22.809], [5.498, 3.348, 21.426], [2.073, 0.844, 19.101], [5.502, 5.876, 21.233], [3.818, 1.958, 19.338], [7.404, 3.109, 15.747], [0.214, 3.474, 17.8], [9.061, 10.174, 17.447], [3.752, 0.574, 23.18], [2.002, 3.345, 21.42], [0.25, 3.018, 23.232], [9.009, 0.906, 19.149], [5.497, 0.625, 21.222], [3.751, 8.269, 23.237], [8.96, 4.92, 17.498], [2.0, 8.595, 21.423], [5.659, 7.39, 17.368], [5.502, 7.123, 22.82], [5.712, 10.096, 17.549], [3.962, 3.399, 17.897], [5.498, 1.87, 22.81], [0.431, 7.759, 16.118], [3.636, 4.7, 19.485], [0.242, 0.577, 23.18], [5.539, 0.814, 19.109], [9.059, 2.323, 17.615], [1.97, 6.102, 19.18], [7.162, 7.31, 19.405], [7.322, 4.764, 19.537], [0.311, 1.978, 19.282], [7.247, 5.828, 23.197], [8.999, 7.125, 22.819], [3.747, 3.017, 23.239], [3.75, 4.461, 21.714], [1.997, 0.622, 21.227], [0.481, 5.742, 14.619], [3.75, 5.827, 23.189], [3.591, 7.176, 18.946], [1.109, 0.746, 14.511], [4.781, 5.889, 15.7], [1.45, 1.396, 12.242], [2.881, 9.511, 14.626], [4.079, 0.826, 11.515], [8.676, 6.417, 15.661], [5.551, 2.233, 17.486], [5.436, 1.92, 14.974], [8.88, 7.566, 17.683], [9.482, 0.839, 12.899], [1.144, 8.255, 10.757], [2.084, 2.536, 17.636], [1.773, 9.971, 17.566], [7.574, 9.4, 13.022], [6.236, 6.525, 12.166], [9.288, 1.42, 15.278], [3.848, 8.917, 17.542], [6.956, 4.033, 12.496]]}, "notes_on_the_results": {"known_limit": "Where our DFT code holds a lanthanide's 4f shell in the core, it uses pslibrary's PAW files with an added f projector. That projector was set by agreement with VASP, so a repeat in VASP isn't wholly independent. "}, "run_times": ["melt and quench of 2 cells with the learned potential PET-MAD, 64 runs (162 atoms): 2,072 to 5,404 s each on 4 vCPUs (AMD EPYC, Intel Xeon).", "r²SCAN relaxation in our DFT code, 126 runs (162 atoms): 146 to 1,388 s each on 16 vCPUs (AMD EPYC, Intel Xeon).", "HSE06 single point in our DFT code, 4 runs (162 atoms): 453 to 1,267 s each on 16 vCPUs (AMD EPYC, Intel Xeon)."]}